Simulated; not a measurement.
{"formula": "SrLa2PtO5", "space_group": "P4/mbm", "property": "point defect", "of": {"defect": "O vacancy", "site": ["O", "2b", 0, 0, 0.5]}, "method": {"name": "DD-RSH-CAM supercell at one k-point, with the atoms held where r²SCAN left them after a search in PBEsol, and corrected for its size", "program": "VASP 6.6.1, with our DFT code for the band gap and the permittivities, and pydefect 0.10.1 for the correction", "known_error": "Seven anion vacancies' levels were 0.2 eV from measured ones on average."}, "notes": ["The remaining notes are on the crystal's structure and ground state.", "In our tests on compounds of Rh, Ir, Pd, Pt or Au with oxygen or a halogen, the gap in r²SCAN was typically 30 to 50% narrower than HSE06's, which may itself be too wide.", "With spin–orbit coupling a gap in r²SCAN is usually too narrow, so it needn't be nearer the real one than the gap without."], "caution": "Some of these results are doubtful; see the notes after them.", "values": {"host_band_gap_eV": 4.79, "stable_charges": [2, 0], "further_charges_may_be_stable": true, "transition_levels": [{"charges": "+2/0", "above_valence_band_eV": 2.23, "below_conduction_band_eV": 2.57}]}, "structure": {"cell": {"a": 6.852, "c": 5.877}, "sites": [["Sr", "2a", 0, 0, 0], ["La", "4h", 0.1739, 0.6739, 0.5], ["Pt", "2d", 0, 0.5, 0], ["O", "2b", 0, 0, 0.5], ["O", "8k", 0.3545, 0.8545, 0.242]], "relaxed_in": "r²SCAN", "starting_structure": "a calculated one from the Alexandria database"}, "ground_state": {"method": "r²SCAN", "program": "our DFT code", "energy_above_hull_meV_per_atom": 41, "magnetic_order": "none"}, "notes_on_the_results": {"notes": ["The perfect crystal gains by a distortion that a defect or a carrier set off in another calculation, so it is probably unstable at 0 K, and these numbers are for the undistorted form.", "Charges from +2 to 0 were calculated, in a supercell of 72 atoms whose images lie 11.3 Å apart. There, at one mean-value k-point, away from Γ, VASP relaxed eight defect structures with PBEsol, and then, with r²SCAN, the best at each charge that the defect held. A relaxation stops, often at its first step in the second functional, once it is predicted to gain under 4 meV more in the first or 8 meV in the second, and that gain is counted. One that runs out of steps may have up to 50 meV left. The size correction (after Kumagai and Oba) uses a static permittivity taken as 67 to over 200 by axis. In our DFT code's perturbation theory with r²SCAN a polar vibration is imaginary, at 39i cm⁻¹, so the crystal has no static permittivity of its own, and that vibration is taken as real and very soft. Of two sites it is on the one that is lowest at a charge of +2, by 1.29 eV in PBEsol. Its other charges were started only there, and on another site its levels may differ.", "VASP then ran DD-RSH-CAM on three of the defect's structures and on the perfect cell, with the atoms held. Those are the states that were stable in r²SCAN or might become so, and the hybrid hasn't tested any other charge. The valence-band top is the perfect cell's highest level, moved by r²SCAN's step from its k-point to the true top, and the gap of 4.8 eV is DD-RSH-CAM's by our DFT code. These values leave out spin–orbit coupling, which narrows the ground state's gap by 0.15 eV. DD-RSH-CAM's share of exact exchange falls from 100% at short range to 19% at long range, which is the inverse of the crystal's electronic permittivity, and is half way between at 0.3 Å. Where a band edge is made of d levels whose shell isn't full, DD-RSH-CAM's gap can be far too wide: by 1 to 3 eV in the monoxides from MnO to NiO (Liu et al., 2020, J. Phys.: Condens. Matter 32, 015502). In our tests it is 0.7 eV too wide in TiO₂, whose shell is empty, and in LiCoO₂, whose cobalt has no moment, it is 6.5 eV where HSE06 gives 4.2.", "As the Fermi level rises through the gap, the defect's charge goes from +2 to 0. (+2/0) lies 2.23 eV above the valence-band top and 2.57 eV below the conduction-band bottom. It takes more than one electron at once (negative U), and there the charge +1 lies 1.05 eV higher. No negative state was found to be stable in the gap.", "Counting from the valence-band top, the study from r²SCAN's energies, in HSE06's gap of 3.8 eV, has (+2/0) at 1.52 eV. That puts (+2/0) 2.31 eV below HSE06's conduction-band bottom.", "At a charge of +2, its 4 nearest La (at first 2.53 Å away) move about 0.15 Å outwards, its 2 nearest Sr (at first 2.94 Å away) move about 0.2 Å outwards, and its 8 nearest O (at first 3.03 Å away) move about 0.2 Å inwards. At a charge of 0, one O atom nearby moves 2.7 Å, into the empty site (so that the vacancy is then on that atom's site), and then has 4 La at 2.41 to 2.68 Å and 1 Sr at 2.65 Å.", "Much of the conduction-band bottom lies on La, whose 4f levels r²SCAN misplaces, so the defect's levels are less sure than usual. No run was made at a negative charge, since the search stops where PBEsol shows no level of the defect's own for more electrons, so such a state isn't ruled out.", "At a charge of 0 the vacancy has moved from the site that is named to a neighbouring one, which may be of another kind. Only the nearest neighbours are listed, so longer bonds may be left out."]}, "run_times": {"this_property": ["Our DFT code, r²SCAN DFPT permittivity and Born charges with their ground state (18 atoms, 36 k-points, further k-points of its own for the field's response): 15 s on 16 vCPUs (AMD EPYC).", "Our DFT code, RPA@r²SCAN dielectric matrix at one q-point with its ground state (18 atoms, 2 k-points, 1,151 empty bands, 150 eV screening cutoff): 34 s on 16 vCPUs (Intel Xeon).", "Our DFT code, DD-RSH-CAM single point (18 atoms, 36 k-points): 94 s on 16 vCPUs (Intel Xeon).", "Our DFT code, DD-RSH-CAM's screened stand-in single point with band energies (18 atoms, 36 k-points, bands at 3 k-points): 99 s on 16 vCPUs (Intel Xeon).", "Our DFT code, r²SCAN single point (18 atoms, 36 k-points): 12 s on 4 vCPUs (Intel Xeon).", "Our DFT code, HSE06 single point with band energies (18 atoms, 36 k-points, bands at 3 k-points): 82 s on 16 vCPUs (AMD EPYC).", "Our DFT code, r²SCAN single point with band energies (18 atoms, 5×5×5 k-mesh, bands at 4 k-points): 23 s on 4 vCPUs (Intel Xeon).", "Our DFT code, r²SCAN DFPT Γ-point phonons, permittivity and Born charges with their ground state (18 atoms, 36 k-points, further k-points of its own for the field's response): 37 s on 16 vCPUs (AMD EPYC).", "pydefect, finite-size charge corrections, 10 runs: 2 to 4 s each on 4 vCPUs, summing to 27 s.", "Its runs, timed or not, include those on the perfect crystal, and the semilocal search for the defect's structures."]}}